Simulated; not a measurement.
{"formula": "La2ScSb3", "space_group": "C2/m", "property": "electric field gradients and quadrupole couplings", "method": {"name": "r²SCAN+rVV10", "program": "dft", "known_error": "In our tests on 74 crystals, 83 quadrupole couplings of various elements lay typically 10% from the measured ones, and within 25% four times in five, though small ones can be far off."}, "notes": ["The gradients are for atoms at rest. Vzz is the tensor's principal value of largest size. A coupling is the size of eQVzz/h, for the isotope's tabulated quadrupole moment Q (Stone, IAEA, INDC(NDS)-0833, 2021). A site's number counts its element's sites in the structure's order.", "Spin–orbit coupling is left out, which can move the gradients at and beside Sb. In our tests it moved some heavy elements' by next to nothing, and Bi's in Bi₂Se₃ by over half.", "At La1, La2, La3 and Sc, a coarser mesh of k-points may change the gradient by up to a quarter, or by 0.04 × 10²¹ V/m² where it is small."], "structure": {"cell": {"a": 7.745, "b": 13.417, "c": 7.73, "beta": 109.65}, "sites": [["La", "2a", 0, 0, 0], ["La", "2d", 0, 0.5, 0.5], ["La", "4g", 0, 0.3379, 0], ["Sc", "4h", 0, 0.1683, 0.5], ["Sb", "4i", 0.2268, 0, 0.7277], ["Sb", "8j", 0.248, 0.1742, 0.2669]], "relaxed_in": "r²SCAN+rVV10", "starting_structure": "a calculated one from the Alexandria database"}, "values": {"sites": {"La1": {"Vzz_1e21_V_per_m2": -4.8, "asymmetry": 0.06, "isotope": "139La", "quadrupole_coupling_size_MHz": 23.9, "highest_NQR_line_MHz": 5.13}, "La2": {"Vzz_1e21_V_per_m2": -1.06, "asymmetry": 0.01, "isotope": "139La", "quadrupole_coupling_size_MHz": 5.26, "highest_NQR_line_MHz": 1.13}, "La3": {"Vzz_1e21_V_per_m2": 2.5, "asymmetry": 0.49, "isotope": "139La", "quadrupole_coupling_size_MHz": 12.4, "highest_NQR_line_MHz": 2.6}, "Sc": {"Vzz_1e21_V_per_m2": 0.16, "asymmetry": 0.42, "isotope": "45Sc", "quadrupole_coupling_size_MHz": 0.859, "highest_NQR_line_MHz": 0.181}, "Sb1": {"Vzz_1e21_V_per_m2": -5.49, "asymmetry": 0.22, "Vzz_axis": "towards a neighbouring La", "isotope": "121Sb", "quadrupole_coupling_size_MHz": 72.1, "highest_NQR_line_MHz": 21.4}, "Sb2": {"Vzz_1e21_V_per_m2": -5.45, "asymmetry": 0.17, "Vzz_axis": "towards a neighbouring La", "isotope": "121Sb", "quadrupole_coupling_size_MHz": 71.5, "highest_NQR_line_MHz": 21.3}}}, "ground_state": {"method": "r²SCAN+rVV10", "program": "dft", "energy_above_hull_meV_per_atom": 49, "magnetic_order": "none"}, "notes_on_the_results": {"notes": ["By Löwdin's projections, Sb1's p orbital along the axis of Vzz holds 1.31 electrons, and the two across it 1.32 each on average; Sb2's p orbital along the axis of Vzz holds 1.31 electrons, and the two across it 1.32 each on average. These counts move charge from anions to cations, so they compare only between sites with like neighbours, and to about 0.03 electron. In our tests an imbalance of under 0.2 electron followed the gradient poorly."]}, "run_times": {"this_property": ["r²SCAN+rVV10 single point with electric field gradients, 2 runs (12 atoms): 18 s (294 k-points) and 30 s (525 k-points) on 16 vCPUs (AMD EPYC).", "r²SCAN+rVV10 single point (12 atoms, 294 k-points): 41 s on 16 vCPUs (AMD EPYC).", "Together these used 24 vCPU-minutes."]}}